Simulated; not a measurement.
{"formula": "BaSrMgNbO6", "space_group": "F-43m", "property": "orbital make-up of the electronic states", "method": {"name": "r²SCAN, with Löwdin's projections of the states", "program": "our DFT code", "known_error": "In our tests on 61 crystals, our DFT code and VASP agreed within 0.05 eV on a centre and 1 point on a share nine times in ten, but another choice of orbitals often changes a share by 10 to 60% of itself, and typically moves a centre by 0.1 eV, or by 0.3 for an early metal's d and 0.7 for a metal's p."}, "notes": ["Our DFT code projects the states on free atoms' orbitals, made orthogonal by Löwdin's method, and our own script averages over energy, so counts and shares are approximate.", "A shell's centre is the mean energy of the middle 80% of its filled states, over all its element's atoms, and its marks are the means around their 10% and 90% points. Its count includes its share of the bonds, so a formally empty shell has one too.", "What a shell has below the lowest energy that is counted, as in the 2s bands of N, O and F, is left out, so its count can be short.", "Energies are from the Fermi level, and states are counted down to −12 eV, or −17 for Ba 5p. A shell may have gaps between its marks, so its centre is a mean and needn't be a level. Weight in a distant band can pull a mark far out, and the centre too.", "Densities of states are of both spins, and are converged to about 5%, except beside narrow peaks and in dips. Those at the Fermi level are averaged over about 0.1 eV, so beside a steep edge they take in its tail.", "The rest of the states lies in shells that aren't named, such as most elements' outer s, or in no orbital, as between the atoms. Most metals' empty p shells aren't projected on, so their neighbours' counts and shares take in part of that weight.", "The empty d shells of Ba and Sr are projected on for the shares, and not for the counts.", "The d shells of Ba and Sr are wide enough to take in part of the neighbours' states, so their weight at the Fermi level can be too high.", "These states are calculated without spin–orbit coupling, which would split Ba 5p.", "The remaining notes are on the crystal's structure and ground state.", "r²SCAN can give a metal moments that are too large, or that the real one lacks, and can choose the wrong order."], "caution": "The crystal's structure or ground state is in some doubt; see the notes after the results.", "values": {"filled_shells": {"Ba 5p": {"electrons_per_atom": 5.9, "centre_eV": -10.05, "lower_mark_eV": -10.3, "upper_mark_eV": -8.5}, "Nb 4d": {"electrons_per_atom": 2.6, "centre_eV": -3.29, "lower_mark_eV": -4.1, "upper_mark_eV": -2.4}, "O 2p": {"electrons_per_atom": 5.1, "centre_eV": -1.77, "lower_mark_eV": -3.7, "upper_mark_eV": -0.4}}, "states_at_the_fermi_level_per_eV_per_atom": 0.38, "mean_states_per_eV_per_atom_in_ranges_from_the_fermi_level": {"−1.5 to 0 eV": 1.02, "−0.3 to 0 eV": 0.69, "0 to 0.3 eV": 0.3, "0 to 1.5 eV": 0.067}, "shares_at_the_fermi_level_percent": {"O 2p": 96, "Sr 4d": 1, "Ba 5d": 1, "the rest": 2}, "states_at_the_fermi_level_per_eV_per_atom_of_its_element": {"Ba 5d": 0.028, "Sr 4d": 0.042, "Nb 4d": 0.013, "O 2p": 0.62}}, "structure": {"cell": {"a": 8.106}, "sites": [["Ba", "4a", 0, 0, 0], ["Sr", "4b", 0.5, 0.5, 0.5], ["Mg", "4c", 0.25, 0.25, 0.25], ["Nb", "4d", 0.75, 0.75, 0.75], ["O", "24g", 0.5054, 0.25, 0.25]], "relaxed_in": "r²SCAN", "starting_structure": "a calculated one from the Alexandria database"}, "ground_state": {"method": "r²SCAN", "program": "our DFT code", "energy_above_hull_meV_per_atom": 94, "magnetic_order": "ferromagnetic"}, "notes_on_the_results": {"notes": ["Within 1.5 eV of the Fermi level the density of states, per eV and atom and averaged over about 0.1 eV, is highest (1.35) at −0.70 eV. It stays above half of that from −1.98 to −0.18 eV, which reaches beyond those 1.5 eV. Within 1.5 eV of the Fermi level it is lowest (0.000) at the upper end of that range.", "The remaining notes are on the crystal's structure and ground state.", "The crystal's carriers and moments are those of holes in its anions' p bands. A functional without exact exchange spreads such holes too far, and so can a hybrid on the same symmetric structure. A real crystal would probably trap them, on single anions or in bonds between two, and not be a magnetic metal."]}, "run_times": {"this_property": ["Our DFT code, r²SCAN single point with density of states, 2 runs (10 atoms, 8×8×8 k-mesh, 14×14×14 k-mesh for the density of states, spin-polarised): 23 to 26 s each on 16 vCPUs (AMD EPYC).", "Of these, the runs added for the analysis of the shells (methods run: r²SCAN) used 6.1 vCPU-minutes.", "Of these, the runs added for the analysis of the Fermi level (methods run: r²SCAN) used 6.9 vCPU-minutes.", "A calculation may also rest on runs that weren't added for it."]}}